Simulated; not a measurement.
{"formula": "BaPd4In2", "space_group": "I4/mcm", "property": "plasma frequency and Fermi velocity", "method": {"name": "r²SCAN", "program": "The DFT code and BoltzTraP2 26.3.1", "known_error": "In our tests on 28 metals, its plasma frequencies missed the measured ones by 13% in the median and were mostly too high, most of all in the magnets Fe and FeSn, at 1.7 and 2.6 times the measured."}, "notes": ["The sums over the Fermi surface are at 300 K, without spin–orbit coupling. The plasma frequency is Drude's, unscreened. All electrons are taken to have one mean free path λ, which isn't calculated. Correlations that make electrons heavier are left out."], "caution": "Some of these results are doubtful; see the notes after them.", "values": {"plasma_frequency_eV": 3.95, "rms_fermi_velocity_1e5_m_per_s": 4.85, "resistivity_times_mean_free_path_1e-16_ohm_m2": 16.5, "lowest_plasma_frequency_eV": 3.59, "highest_plasma_frequency_eV": 4.57, "resistivity_times_mean_free_path_along_best_axis_1e-16_ohm_m2": 12.2, "resistivity_times_mean_free_path_along_worst_axis_1e-16_ohm_m2": 20.1}, "structure": {"cell": {"a": 8.302, "c": 8.506}, "sites": [["Ba", "4a", 0, 0, 0.25], ["Pd", "16l", 0.1447, 0.6447, 0.1634], ["In", "8h", 0.3497, 0.8497, 0]], "relaxed_in": "r²SCAN", "starting_structure": "a calculated one from the Alexandria database"}, "ground_state": {"method": "r²SCAN", "program": "dft", "energy_above_hull_meV_per_atom": 13, "magnetic_order": "none"}, "notes_on_the_results": {"notes": ["The plasma frequency is 3.59 eV in the ab plane and 4.57 along c, with a root mean square of 3.95. On their own k-mesh, these sums have 0.53 states per eV and atom at the Fermi level.", "The resistivity times λ is 20.1 × 10⁻¹⁶ Ω m² in the ab plane and 12.2 along c, with a harmonic mean of 16.5.", "A check of the slopes at some points suggests that the interpolation makes the plasma frequency about 4% too low."]}, "run_times": {"this_property": ["r²SCAN single point with band energies, 27 runs (14 atoms, 192 k-points): from 12 s (bands at 36 k-points) to 75 s (bands at 591 k-points) on 16 vCPUs (AMD EPYC), summing to 24 min.", "BoltzTraP2, band interpolation and Boltzmann transport, 6 runs (14 atoms, 8 bands): from 3 s (36 irreducible k-points) to 65 s (3,114 irreducible k-points) on 4 vCPUs (Intel Xeon), summing to 96 s.", "BoltzTraP2, band interpolation and Boltzmann transport (14 atoms, 8 bands, 9,126 irreducible k-points): 6.9 min on 32 vCPUs (AMD EPYC).", "Together these used 10 vCPU-hours."]}}